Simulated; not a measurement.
{"formula": "BiCr3(BO3)4", "space_group": "R32", "property": "magnetic ground state among collinear orders", "method": {"name": "r²SCAN+U (U = 1 eV on Cr)", "program": "dft", "known_error": "On oxides and halides with a U in our tests, it told rightly whether a magnet has a net moment or is an antiferromagnet in 158 of 184, missed measured ordered moments by 0.3 μB on average, and gave an order to 10 of 11 that really have none. Its competing phases and elements may have used one too. Put on one zero, their energies agreed within 0.13 meV per atom in nine of ten, but about one magnetic run in fifty ended in another state."}, "notes": ["The moments are spins alone, and a site's is that within a sphere whose radius is about 0.4 of its atom's shortest bond.", "The values with spin–orbit coupling rest on a further run, with no atom moved and the spins started along c. All the others leave it out.", "In our tests on oxides, the gap in r²SCAN with a U missed measured ones by 0.5 eV on average, and was about as often too wide as too narrow.", "With spin–orbit coupling a gap in r²SCAN+U is usually too narrow, so it needn't be nearer the real one than the gap without."], "caution": "Some of these results are doubtful; see the notes after them.", "values": {"magnetic_order": "ferromagnetic", "kind_of_order_is_decided_in_this_method": true, "net_moment_μB_per_formula_unit": 9.0, "magnetisation_T": 0.53, "site_moments_μB": {"Cr": 2.43}, "with_spin_orbit": {"sizes_of_spin_moments_μB": {"Cr": 2.43}, "net_spin_moment_μB_per_formula_unit": 8.99}, "without_it_on_the_same_k_points": {"sizes_of_spin_moments_μB": {"Cr": 2.43}, "net_spin_moment_μB_per_formula_unit": 9.0}, "list_of_orders": [{"order": "parallel spins", "energy_meV_per_magnetic_atom": 0}, {"order": "spins opposed in half of the Cr–Cr pairs at 3.10 Å and none at 4.86 Å", "energy_meV_per_magnetic_atom": 1.5}, {"order": "spins opposed in 2/3 of the Cr–Cr pairs at 3.10 Å and 2/3 at 4.86 Å", "energy_meV_per_magnetic_atom": 2.0}, {"order": "spins opposed in 1/3 of the Cr–Cr pairs at 3.10 Å and 2/3 at 4.86 Å", "energy_meV_per_magnetic_atom": 2.5}, {"order": "spins opposed in all of the Cr–Cr pairs at 3.10 Å and 2/3 at 4.86 Å", "energy_meV_per_magnetic_atom": 3.1}]}, "structure": {"cell": {"a": 9.535, "c": 7.522}, "sites": [["Bi", "3a", 0, 0, 0], ["Cr", "9d", 0.5562, 0, 0], ["B", "3b", 0, 0, 0.5], ["B", "9e", 0.4431, 0, 0.5], ["O", "9e", 0.5879, 0, 0.5], ["O", "9e", 0.8552, 0, 0.5], ["O", "18f", 0.03, 0.218, 0.185]], "relaxed_in": "r²SCAN+U (U = 1 eV on Cr)", "starting_structure": "a calculated one from the Alexandria database"}, "ground_state": {"method": "r²SCAN+U", "program": "dft", "energy_above_hull_meV_per_atom": 7}, "notes_on_the_results": {"notes": ["By their coarse meshes of k-points, the list's energies can be several meV off.", "This is the lowest state found from 11 collinear starts. The list's distances and energies, per Cr, are from rougher runs with fewer k-points, on the structure relaxed from parallel spins. With the two compared states relaxed and with the full k-points, the best other state of short period lies 1.9 meV per Cr higher. An order that turns over less often, as with two layers up and two down, lies closer to parallel spins, at +1.5 meV per Cr with the full k-points, but isn't counted as the best other state. The list leaves out further states, from +3.1 up."]}}